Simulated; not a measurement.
{"formula": "CsGeBr3", "space_group": "R3m", "property": "the band gap in LAK, TASK, mTASK or HLE17, semilocal stand-ins for a hybrid", "method": {"name": "a meta-GGA made for gaps, starting from the crystal as relaxed in r²SCAN+rVV10", "program": "VASP 6.6.1", "settings": {"functional": "LAK"}, "run_in": "LAK", "in_general": "Each meta-GGA is self-consistent on the ground state's structure and magnetic order, without spin–orbit coupling. Against measured gaps, our mean signed errors for s–p semiconductors and for insulators over 4.5 eV were: TASK +0.1 and −0.5 eV, mTASK +0.4 and +0.5, LAK −0.2 and −2.4, HLE17 −0.3 and −1.7, and r²SCAN −0.6 and −2.5. All were low for oxides with empty d shells, and TASK averaged −0.7 in oxides and fluorides. VASP gives the levels, and our own scripts find the band edges. Any check in GPAW calls Libxc through a wrapper of our own for LAK and HLE17, and makes some of its PAW files afresh."}, "values": {"band_gap_in_LAK_in_eV": 1.36, "excess_of_the_least_direct_gap_over_the_band_gap_in_LAK_in_eV": 0}, "structure": {"cell": {"a": 7.827, "c": 9.849}, "sites": [["Cs", "3a", 0, 0, 0], ["Ge", "3a", 0, 0, 0.4767], ["Br", "9b", 0.1606, 0.8394, 0.3423]], "relaxed_in": "r²SCAN+rVV10", "starting_structure": "a calculated one from the Materials Project"}, "notes_on_the_results": {"notes": ["Band gap in LAK, by VASP, on the structure that r²SCAN+rVV10 gave: 1.36 eV, direct, at the zone-boundary point k = (0, 0, 1.5). Here k is in the reciprocal axes of the conventional cell.", "Band gap in r²SCAN+rVV10 itself, by our DFT code in the ground state: 1.20 eV, direct, at the zone-boundary point k = (0, 0, 1.5)."]}, "run_times": {"this_calculation": ["VASP, LAK ground state and band-edge search (5 atoms, 54 k-points): 65 s on 16 vCPUs (Intel Xeon)."]}}